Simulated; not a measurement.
{"property": "capture of carriers at a defect's level", "host": "wurtzite GaN", "formula": "GaN", "space_group": "P6_3mc", "defect": "Zn on a site of Ga next to a vacancy of N", "symbol": "Zn_Ga–v_N", "level": "(+2/+1)", "series": ["Capture at the levels of Zn_Ga–v_N in wurtzite GaN", "Capture at the (+2/+1) level of Zn_Ga in wurtzite GaN, alone and with a neighbouring defect", "Capture at the (+2/+1) level of v_N in wurtzite GaN, alone and with a neighbouring defect"], "method": "Every value is calculated by DFT, and not measured, in our plane-wave PAW DFT code. Each is under its method's name: the screened hybrid HSE06; DD-r²SCAN, which is r²SCAN with a share of 1/ε∞ = 0.184 of unscreened exact exchange; the middle-range hybrid HISS; or plain r²SCAN, whose gap is too narrow. The cell has 156 sites, on r²SCAN's lattice, with one mean-value k-point and smooth cutoffs centred on 480 eV (HSE06 and HISS) and 510 eV (DD-r²SCAN and r²SCAN). Each charge's start came from a search of many sites, shapes and spins in r²SCAN and HSE06, on an earlier build. HSE06 relaxed those starts. To find two states that a downhill path joins, one charge's structure is then given the other charge and relaxed. Each method relaxed both states at those spins, and followed each along the line through the minima, with closed shells kept unpolarised. Lower electronic states were searched for at both minima's structures, and not at the other points. The points take a looser SCF tolerance than the default, which moved a test's energy by under 0.2 meV. Where the carrier leaves its orbital on the defect, the difference of the two curves is extended as a straight line. Levels have Kumagai and Oba's correction (Phys. Rev. B 89, 195205), and count from that method's own band edges. The ions beyond the cell are added, as a second vibration that a point charge displaces, to the relaxation energies, Huang–Rhys factors, light, barriers and cross-sections. Cross-sections follow Alkauskas, Yan and Van de Walle (Phys. Rev. B 90, 075202), on each method's anharmonic curves. All take HSE06's electron–phonon coupling with the bands within 26 meV of the edge, uncorrected for the cell's charge, and a point charge's Sommerfeld factor at HSE06's harmonic mean mass. That analysis is by our own code. There is no spin–orbit coupling, dispersion term, vibrational entropy or narrowing of the gap by vibrations.", "lab_check": {"result": "This kind missed most of the marks that were set before it was compared with measurements. Only its levels passed. The figures are HSE06's, mostly for Si, Ge and GaN, and no gate oxide or silicon nitride was checked.", "levels": "Passed in HSE06 and DD-r²SCAN, and missed in the other two. 55 of 57 were found, and missed by 0.13 eV on average (10% of the gap), and by up to 0.67. DD-r²SCAN's missed by 0.13, HISS's by 0.18 and r²SCAN's by 0.28. Differences within a host missed by 0.14 eV, which is 90% of their mean size, though those over 0.2 eV had the right sign in 93% of pairs. The only three in oxides (Ga₂O₃ and ZnO) were all about 0.4 eV too shallow (34 to 71% of their depth). HSE06's gaps of GaN and AlN are 8% too narrow, and the other hybrids' 5 to 16% too wide. Oxides' gaps may be further off.", "relaxation_energies": "Missed. 20 were too large by 0.17 eV on average (53% of the measured mean), as an offset and not a factor, and the other hybrids' were larger still. In GaN about 0.07 eV of that comes from how the measured ones are defined. Changes within a host were good to 28%, and those over 0.1 eV had the right sign in 96% of pairs. Ten phonon energies were 37% too low, largely as they leave out the ions beyond the cell.", "light": "Missed. All 16 energies were too low, by 0.45 eV on average (17%; DD-r²SCAN's missed by 12% and HISS's by 11%) and by up to 1.3 in ZnO, though changes over 0.2 eV within a host all had the right sign. Ten widths in GaN were within 11% on average, but their order was unreliable.", "cross_sections": "Missed badly. 30 of 44 got a value. The 16 that release under three times their relaxation energy were off by a median factor of 10, and by up to 10⁵. The other 14 were off by a median factor of about 6,000, and by up to 10¹⁰ or more, nearly all too low, as were all 7 at attractive centres.", "barriers": "Missed. The cross-sections' own had a value for only 11, which missed by 0.02 eV on average, or as much as their size. Of the 16 classical barriers on the curves, 8 were under 0.1 eV, and the rest were 0.12 to 2.3 eV. So a high barrier or a small cross-section here doesn't show that the real capture is slow."}, "known_error": "A random sample, of 69 levels of 25 defects, was repeated in HSE06 in a cell about twice as large, at one k-point. In gaps over 2 eV the levels moved by 0.3% of the gap on average, the relaxation energies by 1.5% of their mean and the barriers by 5% of theirs. In narrower gaps those were 1.3%, 7% and 27%, the last mostly in a few cases. Cross-sections typically moved under twofold, but at worst by over 10⁵ (in Ge). By the later, fuller set of those repeats, about one in nine distances between the minima, and one in seven Huang–Rhys factors, moved by 10% or more. Searching 26 crossings in all coordinates changed their barriers by about 20% of their mean, and lowered 5 by over 0.1 eV. In a small cell, VASP's HSE06 repeated 172 sums of the two relaxation energies to 0.3% of their mean in the wider gaps, and to 0.5% in the narrower. In one more it ended in another electronic state, and was 55% higher. A barrier that rests on an extended curve is rough. Searching 61 defects again, with three times the random moves, found a lower state at 7 of their 183 stable charges (4%).", "definitions": "Q is the mass-weighted distance along the straight line from the higher charge's minimum (x = 0) to the lower's (x = 1). A charge's relaxation energy is its energy at the other's structure above its own minimum. Its phonon energy is from the cell's curvature along Q about that minimum, and its Huang–Rhys factor counts the phonons in its relaxation. A barrier on the curves is the least classical energy at which the two states meet, with the carrier at its band's edge. Tunnelling or a crossing off the line can make a real activation energy far lower, and a repulsive centre's field adds to it. Marcus's is (released − λ)²/4λ, for the mean relaxation energy λ, where the two are within twofold. A capture is inverted if it releases more than the final charge's relaxation energy. Light's energies are vertical ones, between the level and that band's edge. They're given where they lie in the gap and both charges keep the carrier on the defect, and don't show that it glows. A width is at half height, for a Gaussian. It takes one vibration along the line for all those in the cell, and so is narrower than they would give wherever soft and stiff ones both take part. A cross-section is for direct capture by many phonons alone, into one final structure, and is the coefficient over √(3kT/m), with the density-of-states mass. It leaves out capture through excited or hydrogen-like states, other vibrations, Auger capture and light, so a real one can be far larger. The carrier is taken to be in its band, though many oxides trap holes by themselves. A host's atom between the sites, with an empty site beside it, has sometimes just swung aside by about 1 Å, with its bonds whole. A small v is a vacancy.", "notes_with_values_in_HSE06_unless_they_name_another_method": ["Some of these results are doubtful; see the notes after them."], "band_gap_eV": {"HSE06": 3.21, "DD-r²SCAN": 3.69, "HISS": 4.06, "r²SCAN": 2.36}, "level_above_valence_band_eV": {"HSE06": 0.98, "DD-r²SCAN": 1.19, "HISS": 1.43, "r²SCAN": 0.38}, "distance_between_the_minima_u½Å": {"HSE06": 4.0, "DD-r²SCAN": 3.93, "HISS": 3.88, "r²SCAN": 3.94}, "longest_move_of_an_atom_Å": {"HSE06": 0.26, "DD-r²SCAN": 0.25, "HISS": 0.25, "r²SCAN": 0.26}, "part_of_each_relaxation_energy_from_ions_beyond_the_cell_eV": 0.14, "states": [{"charge": 2, "net_spin_μB": 0, "structure_in_HSE06": "One Zn lies 0.36 Å from a 4-fold site of Ga, with 3 N at 1.93 to 1.94 Å. A 4-fold site of N is empty, 2.30 Å from the Zn.", "relaxation_energy_eV": {"HSE06": 0.89, "DD-r²SCAN": 0.9, "HISS": 0.97, "r²SCAN": 0.78}, "phonon_energy_meV": {"HSE06": 20, "DD-r²SCAN": 20, "HISS": 21, "r²SCAN": 19}, "Huang_Rhys_factor": {"HSE06": 39.0, "DD-r²SCAN": 39.0, "HISS": 41.0, "r²SCAN": 35.0}}, {"charge": 1, "net_spin_μB": 1, "structure_in_HSE06": "One Zn lies on a 4-fold site of Ga, with 3 N at 1.95 to 1.96 Å. A 4-fold site of N is empty, 2.17 Å from the Zn.", "relaxation_energy_eV": {"HSE06": 0.98, "DD-r²SCAN": 0.98, "HISS": 1.02, "r²SCAN": 0.91}, "phonon_energy_meV": {"HSE06": 22, "DD-r²SCAN": 22, "HISS": 23, "r²SCAN": 21}, "Huang_Rhys_factor": {"HSE06": 40.0, "DD-r²SCAN": 39.0, "HISS": 40.0, "r²SCAN": 38.0}}], "electron_capture": {"reaction": "Zn_Ga–v_N(+2) + e⁻ → Zn_Ga–v_N(+1)", "centre": "attractive", "energy_released_eV": {"HSE06": 2.23, "DD-r²SCAN": 2.5, "HISS": 2.62, "r²SCAN": 1.98}, "barrier_rests_on_an_extended_curve_in": "HSE06, DD-r²SCAN and r²SCAN", "Marcus's_barrier_eV": {"HSE06": 0.45, "DD-r²SCAN": 0.64, "HISS": 0.66, "r²SCAN": 0.38}, "emitted_light_eV": {"HSE06": 1.25, "DD-r²SCAN": 1.52, "HISS": 1.6, "r²SCAN": 1.08}, "its_width_at_0_K_eV": {"HSE06": 0.41, "DD-r²SCAN": 0.41, "HISS": 0.42, "r²SCAN": 0.4}, "absorbed_light_that_frees_the_carrier_eV": {"HSE06": 3.12, "DD-r²SCAN": 3.4, "HISS": 3.59}, "doubts_on_the_cross_section": "An attractive centre often captures much faster through its hydrogen-like states.", "direct_multiphonon_cross_section_at_300_K_cm²": {"HSE06": 2.6e-17, "DD-r²SCAN": 2.8e-19, "HISS": 7.5e-20, "r²SCAN": 3e-16}, "its_range_among_the_hybrids_in_decades": 2.5, "in_HSE06": {"coupling_eV_per_u½Å": 0.067, "coupling_taken_at": "Zn_Ga–v_N(+1)", "Sommerfeld_factor_at_300_K": 15.0, "coefficient_at_300_K_cm³_per_s": 6.7e-10, "cross_section_cm²": {"150 K": 2e-18, "450 K": 1.9e-16}, "its_activation_energy_near_300_K_eV": 0.12}}, "hole_capture": {"reaction": "Zn_Ga–v_N(+1) + h⁺ → Zn_Ga–v_N(+2)", "centre": "repulsive", "energy_released_eV": {"HSE06": 0.98, "DD-r²SCAN": 1.19, "HISS": 1.43, "r²SCAN": 0.38}, "barrier_on_the_curves_eV": {"HSE06": 0.0, "DD-r²SCAN": 0.03, "HISS": 0.07, "r²SCAN": 0.06}, "Marcus's_barrier_eV": {"HSE06": 0.0, "DD-r²SCAN": 0.02, "HISS": 0.05, "r²SCAN": 0.06}, "emitted_light_eV": {"HSE06": 0.1, "DD-r²SCAN": 0.29, "HISS": 0.47}, "absorbed_light_that_frees_the_carrier_eV": {"HSE06": 1.96, "DD-r²SCAN": 2.17, "HISS": 2.46, "r²SCAN": 1.29}, "direct_multiphonon_cross_section_at_300_K_cm²": {"HSE06": 5.3e-18, "DD-r²SCAN": 2.7e-18, "HISS": 9e-19, "r²SCAN": 4.5e-19}, "its_range_among_the_hybrids_in_decades": 0.8, "in_HSE06": {"coupling_eV_per_u½Å": 0.0044, "coupling_taken_at": "Zn_Ga–v_N(+2)", "Sommerfeld_factor_at_300_K": 0.0056, "coefficient_at_300_K_cm³_per_s": 5.4e-11, "cross_section_cm²": {"150 K": 1.3e-18, "450 K": 9.4e-18}, "its_activation_energy_near_300_K_eV": 0.04}}, "agreement_between_methods": {"the_level_lies": {"in the gap's lower half": "HSE06, DD-r²SCAN, HISS and r²SCAN"}, "the_lower_barrier_on_the_curves_is": {"the hole's": "HSE06, DD-r²SCAN, HISS and r²SCAN"}, "the_electron's_capture_is": {"inverted": "HSE06, DD-r²SCAN, HISS and r²SCAN"}, "the_hole's_capture_is": {"inverted": "HSE06, DD-r²SCAN and HISS", "not inverted": "r²SCAN"}, "range_of_λ_among_the_hybrids_as_percent_of_its_mean": 7}, "atoms_in_HSE06": {"orbital_that_takes_the_carrier": "By Löwdin's projections at x = 0.5 and one k-point, which can make like atoms differ, it has 20% on Ga1 (mostly p), 20% on Ga2 (mostly p) and 14% on Ga3 (mostly p), and 6% on the half of the atoms that is furthest from the defect.", "bonds_and_near_distances_that_change_most_Å_from_+2_to_+1": ["Ga2–Ga1 3.873 → 3.449", "Ga3–Ga1 3.927 → 3.510", "Ga2–Ga3 3.930 → 3.514", "Ga1–N8 1.861 → 1.900", "Ga2–N9 1.861 → 1.899", "Ga1–N6 1.869 → 1.906", "Ga2–N7 1.869 → 1.905", "Ga1–N4 1.866 → 1.902", "Ga2–N5 1.866 → 1.901"], "shortest_distances_between_a_vacancy's_neighbours_Å": ["Ga–Zn 3.81 → 3.50 (3.18 in the perfect crystal)", "Ga–Zn 3.81 → 3.50 (3.18 in the perfect crystal)", "Ga–Ga 3.87 → 3.45 (3.18 in the perfect crystal)", "Ga–Zn 3.87 → 3.56 (3.18 in the perfect crystal)", "Ga–Ga 3.93 → 3.51 (3.18 in the perfect crystal)", "Ga–Ga 3.93 → 3.51 (3.18 in the perfect crystal)"], "columns": "atom | place at x = 0, in Å from the defect's middle | move to x = 1, in Å | moments at x = 0 and 1, in μB | Bader charges likewise", "nearest_atoms": ["Zn1 | -0.94 0.54 0.38 | 0.11 -0.07 -0.04 | 0.00 0.08 | 1.05 1.01", "N1 | -2.29 -0.59 -0.41 | 0.01 0.01 0.00 | 0.00 0.01 | -1.65 -1.66", "N2 | -0.63 2.29 -0.41 | 0.00 -0.01 0.00 | 0.00 0.01 | -1.65 -1.66", "N3 | -0.64 0.37 2.29 | 0.00 0.00 0.00 | 0.00 0.01 | -1.66 -1.66", "Ga1 | 0.93 -2.77 0.40 | 0.01 0.24 -0.08 | 0.00 0.17 | 1.58 1.40", "Ga2 | 2.87 0.58 0.40 | -0.20 -0.13 -0.08 | 0.00 0.17 | 1.58 1.40", "Ga3 | 0.93 -0.54 -2.83 | 0.01 -0.01 0.26 | 0.00 0.13 | 1.60 1.48", "N4 | 2.54 -3.30 -0.38 | 0.00 0.00 0.00 | 0.00 0.03 | -1.66 -1.67", "N5 | 4.13 -0.55 -0.38 | 0.00 0.00 0.00 | 0.00 0.03 | -1.66 -1.67", "N6 | 0.95 -2.39 2.23 | 0.00 0.01 -0.01 | 0.00 0.03 | -1.66 -1.67", "N7 | 2.55 0.38 2.23 | -0.01 -0.01 -0.01 | 0.00 0.03 | -1.66 -1.67", "N8 | -0.67 -3.31 -0.39 | 0.02 0.02 0.01 | 0.00 0.03 | -1.66 -1.67", "N9 | 2.54 2.23 -0.38 | -0.01 -0.02 0.00 | 0.00 0.03 | -1.66 -1.67"]}, "curves_in_HSE06": {"columns": "x | Q in u½Å | the cell's energy in eV above its own minimum, of Zn_Ga–v_N(+2) | of Zn_Ga–v_N(+1). Brackets mark a point that the curve leaves out, as one charge's electrons are changing their state there or before it, and a dash one that wasn't obtained.", "points": ["-1.90 | -7.60 | 2.613 | –", "-1.40 | -5.58 | 1.401 | (3.688)", "-0.91 | -3.63 | 0.596 | (2.707)", "-0.43 | -1.74 | 0.137 | 1.638", "0.00 | 0.00 | 0.000 | 0.832", "0.25 | 1.00 | 0.046 | 0.478", "0.50 | 2.00 | 0.186 | 0.217", "0.75 | 3.00 | 0.419 | 0.055", "1.00 | 4.00 | 0.743 | 0.000", "1.40 | 5.59 | 1.428 | 0.146", "1.81 | 7.23 | (2.207) | 0.599", "2.24 | 8.95 | – | (1.230)", "3.41 | 13.63 | – | (4.490)"]}, "host_crystal": {"primitive_cell_Å": ["3.1839 0.0000 0.0000", "-1.5920 2.7574 0.0000", "0.0000 0.0000 5.1846"], "supercell_matrix": [[3, -1, 1], [-2, -3, 2], [1, -2, -2]], "nearest_image_Å": 12.6, "means_over_directions_in_r²SCAN": {"optical_permittivity": 5.43, "static_permittivity": 9.95, "mean_longitudinal_optical_phonon_meV": 91}, "masses_of_one_band_and_valley_in_HSE06": {"electron": {"density_of_states": 0.2, "harmonic_mean": 0.2}, "hole": {"density_of_states": 1.4, "harmonic_mean": 0.51}}}, "notes_on_the_results": {"notes_with_values_in_HSE06_unless_they_name_another_method": ["Zn_Ga–v_N(+1) is never the lowest charge (a negative U), by at least 0.07 eV: +2 and 0 are equal at 0.91 eV from the valence band's edge."]}, "run_times": ["HSE06 relaxation and search for lower electronic states in our DFT code, 3 runs (155 atoms): 19 to 29 s each on one H100.", "HSE06 in our DFT code: both charges' relaxations, the points of both curves, and the searches for lower electronic states (155 atoms): 146 s on one H100.", "HSE06 relaxation of the perfect supercell, and band edges in the primitive cell, in our DFT code (156 atoms): 19 s on one H200.", "HSE06 electron–phonon couplings with the band edges in our DFT code (155 atoms): 116 s on one H100.", "DD-r²SCAN in our DFT code: both charges' relaxations, the points of both curves, and the searches for lower electronic states (155 atoms): 197 s on one H100.", "DD-r²SCAN relaxation of the perfect supercell, and band edges in the primitive cell, in our DFT code (156 atoms): 17 s on one H200.", "HISS in our DFT code: both charges' relaxations, the points of both curves, and the searches for lower electronic states (155 atoms): 236 s on one H100.", "HISS relaxation of the perfect supercell, and band edges in the primitive cell, in our DFT code (156 atoms): 28 s on one H200.", "r²SCAN in our DFT code: both charges' relaxations, the points of both curves, and the searches for lower electronic states (155 atoms): 748 s on 32 vCPUs (AMD EPYC 9755).", "r²SCAN relaxation of the perfect supercell, and band edges in the primitive cell, in our DFT code (156 atoms): 12 s on one H200."]}